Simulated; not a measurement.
{"formula": "BaAuSb", "space_group": "I4_1md", "property": "Mössbauer parameters", "of": {"nucleus": "121Sb"}, "method": {"name": "r²SCAN+rVV10", "program": "dft", "known_error": "In our tests its isomer shifts missed 16 measured ones by 0.5 mm/s on average, and its quadrupole couplings missed 83 measured ones of various elements, three of them Sb's, by 10% in the median."}, "notes": ["The parameters are for atoms at rest. Velocities are for the γ ray of 37.13 keV. The coupling is eQVzz, for the ground level's tabulated quadrupole moment Q of −543 mb (Stone, IAEA, INDC(NDS)-0833, 2021).", "The isomer shift is against InSb, from the density at the nucleus by a straight line that is fitted to the measured shifts of 16 sites. In our tests that line put InSb itself at +0.47 mm/s, and not at zero. How well it ranks similar crystals hasn't been tested.", "Spin–orbit coupling is left out, which can move the gradients at and beside Au and Sb. In our tests it moved some heavy elements' by next to nothing, and Bi's in Bi₂Se₃ by over half."], "caution": "The crystal's structure or ground state is in some doubt; see the notes after the results.", "structure": {"cell": {"a": 4.732, "c": 16.462}, "sites": [["Ba", "4a", 0, 0, 0], ["Au", "4a", 0, 0, 0.4159], ["Sb", "4a", 0, 0, 0.5832]], "relaxed_in": "r²SCAN+rVV10", "starting_structure": "a calculated one from the Alexandria database"}, "values": {"sites": {"Sb": {"isomer_shift_mm_per_s": 1.25, "quadrupole_coupling_mm_per_s": 11.17, "Vzz_1e21_V_per_m2": -25.5, "asymmetry": 0.12, "Vzz_axis": "at right angles to c"}}}, "ground_state": {"method": "r²SCAN+rVV10", "program": "dft", "energy_above_hull_meV_per_atom": 47, "magnetic_order": "none"}, "notes_on_the_results": {"notes": ["By Löwdin's projections, Sb's valence shell holds 1.57 s and 3.90 p electrons, of which the p orbital along the axis of Vzz holds 1.43 electrons, and the two across it 1.23 each on average. These counts move charge from anions to cations, so they compare only between sites with like neighbours, and to about 0.03 electron. In our tests such counts followed large changes of a gradient, but not always those of about 10%. In a few test crystals an s electron was worth about −19 mm/s of shift, and a p electron +1.", "The remaining notes are on the crystal's structure and ground state.", "The crystal lies 47 meV per atom above another structure of this formula, a measured one (COD 2200818) in space group P6_3/mmc.", "The ground state's bands, in r²SCAN+rVV10, touch or overlap only slightly, and that functional can close a real gap."]}, "run_times": {"this_property": ["r²SCAN+rVV10 single point with electric field gradients (6 atoms, 2,304 k-points): 31 s on 16 vCPUs (Intel Xeon).", "r²SCAN+rVV10 single point with electric field gradients (6 atoms, 1,125 k-points): 48 s on 4 vCPUs (Intel Xeon).", "r²SCAN+rVV10 single point (6 atoms, 512 k-points): 31 s on 4 vCPUs (AMD EPYC).", "Together these used 14 vCPU-minutes."]}}